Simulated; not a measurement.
{"what": "The passage of one Cu atom through monolayer 1H-MoS₂ with two S vacancies, one in each face and as close as they can be, at 4% biaxial tension.", "series": ["Metals through monolayer 1H-MoS₂ with two S vacancies, one in each face and as close as they can be, at 4% biaxial tension (the metal changes)", "Cu through monolayer 1H-MoS₂ with two S vacancies, one in each face and as close as they can be, under biaxial tension (the strain changes)"], "method": "Plane-wave PAW DFT in our DFT code, with a smooth cutoff about 450 eV, Gaussian smearing of 0.01 eV, a dipole correction and a search for lower electronic states at each minimum and top. Structures, and every value that names no other method, are from r²SCAN+rVV10 on Γ alone, at its own lattice constant. The values of HSE06+rVV10, rev-vdW-DF2, RPBE are single points at those structures, and not their own minima or saddles. HSE06's rVV10 has our DFT code's own fitted damping. RPBE has no dispersion. Each value under energies includes the change that r²SCAN+rVV10 gave on a Γ-centred 3×3 k-mesh. The periodic cell is neutral, with one guest, and the sheet free-standing, with no substrate, metal film or field. Energies are static, with no zero-point or thermal terms, and with collinear spin and no spin–orbit coupling.", "search": "The learned potential PET-MAD-S 1.6 proposed the structures: it dropped the atom on up to ten spots of each face (or of one, where they're alike) and put it at 16 random places in the sheet, all within 2.5 Å of the defect's middle, and relaxed 14 ways through, of which 1 had its minima relaxed in DFT. The minima and tops given here were then relaxed in r²SCAN+rVV10, with every atom free and the cell fixed, the tops by a climbing elastic band. The atom was also dropped into the widest channel in r²SCAN+rVV10 itself. The path is the lowest over all those hops, which may be joined through copies by symmetry. Hops that looked far lower than the highest weren't climbed. No path was tried on which the atom stays behind in place of one of the sheet's, so a lower route may exist.", "lab_check": "The barriers are unchecked, as we found no measured one for a metal's passage through a known opening. Against related measurements, mostly on supported sheets or bulk crystals, r²SCAN+rVV10 missed two of our marks. Taking a top under the free atom's energy plus 0.3 eV as passable, it gave 4 of 5 reported outcomes (3 of them inferred with DFT's help), but not the only one that was blocked, Au at bilayer silica. For K on graphene it gave a binding 46% (0.46 eV) stronger, and a height just over 7% lower, than those on graphite, against marks of 25% and 7%. It met our marks on 6 bond lengths in graphene's holes (1.2% off on average; 4 are EXAFS fits of N-doped carbon powders) and on adatoms' sites and magnetism (5 of 6 right, but not Co's site).", "known_errors": "The search can miss a lower path or minimum. A second one, with other random starts and twice the effort, moved 5 of 58 random cases' barriers by over 0.1 eV: one down by 0.4 eV (53%), and four up by 8 to 14%. Another learned potential led DFT to a barrier over 0.1 eV lower in 2 of 27 (by 4 to 5%), and to such a deeper minimum in 1 of 28 (by 7% of its binding). Cells about twice as large moved 10 barriers by 0.05 eV on average (1.5% of their mean, but 45% of the smallest), and their binding energies by up to 7%, though the cases that depend most on the k-mesh weren't among them. In 4 cases VASP, on the same structures, differed by up to 0.02 eV in the barrier (at most 8%) and up to 0.13 eV in the binding energy (29% of that one).", "definitions": "A minimum counts if the guest has pulled none of the sheet's atoms from its place and lies within 3.3 Å of the defect's axis, or else only where no other was found. A landing is the lowest such one that an atom dropped from that side relaxed into, which can lie within the sheet, or at which the proposed paths stopped at over 2.1 Å from the middle on that side, if the way from there has the same top. A barrier is the path's top over that landing, so it leaves out the energy to get away again afterwards. The binding energy is the free atom's and the empty sheet's, less that of the deepest minimum that counts, which needn't lie on the path. A height is over the sheet's middle plane, as that lies about the atom. The solid metal is fcc Cu.", "empty_sheet": {"cell": "Mo27S52", "unstrained_lattice_constant_A": 3.172, "faces_are_alike": true, "widest_straight_channel_radius_to_the_nuclei_A": 1.82, "cell_moment_muB": {"r²SCAN+rVV10": 0.0, "HSE06+rVV10": 0.0, "rev-vdW-DF2": 0.0, "RPBE": 0.0}, "highest_filled_and_lowest_empty_level_from_the_upper_vacuum_eV": {"r²SCAN+rVV10": [-5.85, -5.18], "HSE06+rVV10": [-6.15, -5.05]}, "about": "This is the lowest form that was found from starts near the plain cut. One whose atoms have hopped to other sites could be lower.", "largest_move_as_the_opening_relaxed_A": 0.15}, "free_atom_moment_muB": {"r²SCAN+rVV10": 1.0, "HSE06+rVV10": 1.0, "rev-vdW-DF2": 1.0, "RPBE": 1.0}, "outcome": "In r²SCAN+rVV10 the opening holds the atom 1.3 eV more tightly than the perfect sheet does, so getting away costs more than passing.", "energies": {"barrier_from_above_eV": {"r²SCAN+rVV10": 0.83, "HSE06+rVV10": 0.92, "rev-vdW-DF2": 1.04, "RPBE": 1.36}, "binding_energy_eV": {"r²SCAN+rVV10": 3.59, "HSE06+rVV10": 3.49, "rev-vdW-DF2": 3.11, "RPBE": 2.5}, "top_over_the_free_atom_eV": {"r²SCAN+rVV10": -2.76, "HSE06+rVV10": -2.57, "rev-vdW-DF2": -2.08, "RPBE": -1.13}, "deepest_minimum_over_the_solid_metal_eV": {"r²SCAN+rVV10": 0.54}, "top_over_the_solid_metal_eV": {"r²SCAN+rVV10": 1.38}, "deepest_minimum_over_an_adatom_on_the_perfect_sheet_eV": {"r²SCAN+rVV10": -1.34, "HSE06+rVV10": -1.5, "rev-vdW-DF2": -1.41, "RPBE": -1.39}, "top_over_an_adatom_on_the_perfect_sheet_eV": {"r²SCAN+rVV10": -0.5, "HSE06+rVV10": -0.58, "rev-vdW-DF2": -0.37, "RPBE": -0.03}}, "agreement": {"barrier_from_above": "The 4 functionals span 0.53 eV (64% of r²SCAN+rVV10's value), and agree on the sign.", "binding_energy": "The 4 functionals span 1.09 eV (30% of r²SCAN+rVV10's value), and agree on the sign.", "top_over_the_free_atom": "The 4 functionals span 1.63 eV (59% of r²SCAN+rVV10's value), and agree on the sign."}, "rates": {"about": "log₁₀ of the passages a second of an atom at the upper landing, by Arrhenius's law with an assumed, and not calculated, attempt frequency of 10¹³ per second. It leaves out getting away on the far side, and the atom's leaving by easier ways.", "at_100_C": {"r²SCAN+rVV10": 1.8, "HSE06+rVV10": 0.6, "rev-vdW-DF2": -1.0, "RPBE": -5.4, "spread_in_decades": 7.2}, "at_400_C": {"r²SCAN+rVV10": 6.8, "HSE06+rVV10": 6.1, "rev-vdW-DF2": 5.2, "RPBE": 2.8, "spread_in_decades": 4.0}}, "landing_from_above": {"height_A": 1.8, "nearest_neighbours_A": {"Mo": [2.58, 2.59, 2.59]}, "guest_hirshfeld_moment_muB": 0.06, "guest_bader_charge_e": 0.04, "largest_move_of_a_sheet_atom_A": 0.15, "cell_moment_muB": {"r²SCAN+rVV10": 1.0, "HSE06+rVV10": 1.0, "rev-vdW-DF2": 1.0, "RPBE": 1.0}, "highest_filled_and_lowest_empty_level_from_the_upper_vacuum_eV": {"r²SCAN+rVV10": [-5.53, -5.05], "HSE06+rVV10": [-6.0, -4.92]}}, "top_of_the_path": {"height_A": -0.0, "nearest_neighbours_A": {"Mo": [2.27, 2.27, 2.31]}, "guest_hirshfeld_moment_muB": 0.01, "guest_bader_charge_e": -0.48, "largest_move_of_a_sheet_atom_A": 0.55, "cell_moment_muB": {"r²SCAN+rVV10": 1.0, "HSE06+rVV10": 1.0, "rev-vdW-DF2": 1.0, "RPBE": 1.0}, "highest_filled_and_lowest_empty_level_from_the_upper_vacuum_eV": {"r²SCAN+rVV10": [-5.9, -5.34], "HSE06+rVV10": [-6.21, -5.4]}, "energy_of_bending_the_sheet_alone_eV": 1.54}, "path": {"about": "From above to below, in r²SCAN+rVV10, without the finer mesh. Energies count from the landing from above, and the images' include the smearing's entropy.", "steps": [{"minimum_eV": 0.0, "height_A": 1.8, "nearest_neighbours_A": {"Mo": [2.58, 2.59, 2.59]}}, {"hop": "climbed", "top_eV": 0.87, "images_height_A": [1.8, 1.41, 0.65, -0.0, -0.66, -1.42, -1.8], "images_eV": [0.0, 0.28, 0.77, 0.87, 0.76, 0.28, 0.0], "images_cell_moment_muB": [1.0, 1.0, 1.0, 1.0, 1.0, 1.0, 1.0]}, {"minimum_eV": 0.0, "height_A": -1.8, "nearest_neighbours_A": {"Mo": [2.58, 2.59, 2.59]}}], "crosses_this_far_from_the_axis_A": 0.1}, "structures": {"about": "Cartesian positions in Å, from r²SCAN+rVV10, of the guest and of 24 of the sheet's atoms about its way.", "cell": [[14.847, 8.572, 0.0], [-14.847, 8.572, 0.0], [0.0, 0.0, 17.0]], "empty": ["Mo 3.23 -1.87 0.00", "Mo 1.52 0.88 0.00", "S 3.18 0.02 1.52", "S 3.18 0.02 -1.52", "Mo 4.91 0.96 0.00", "Mo -1.52 0.88 0.00", "Mo -3.28 3.77 0.00", "S -1.61 2.75 1.52", "S -1.61 2.75 -1.52", "Mo 0.00 3.73 0.00", "S 1.61 2.75 1.52", "S 1.61 2.75 -1.52", "Mo 3.28 3.77 0.00", "Mo -1.62 -4.73 0.00", "Mo -3.23 -1.87 0.00", "S -1.57 -2.77 1.52", "S -1.57 -2.77 -1.52", "Mo 1.62 -4.73 0.00", "Mo 0.00 -1.75 0.00", "S 1.57 -2.77 1.52", "S 1.57 -2.77 -1.52", "Mo -4.91 0.96 0.00", "S -3.18 0.02 1.52", "S -3.18 0.02 -1.52"], "landing_from_above": ["Cu -0.06 -0.03 1.80", "Mo 3.26 -1.89 0.00", "Mo 1.57 0.90 0.02", "S 3.22 0.00 1.53", "S 3.20 0.00 -1.51", "Mo 4.92 0.95 0.01", "Mo -1.60 1.00 -0.01", "Mo -3.30 3.81 0.00", "S -1.64 2.83 1.52", "S -1.63 2.83 -1.53", "Mo -0.01 3.77 0.00", "S 1.61 2.78 1.53", "S 1.61 2.77 -1.51", "Mo 3.28 3.78 0.01", "Mo -1.63 -4.75 0.00", "Mo -3.26 -1.88 0.00", "S -1.59 -2.80 1.50", "S -1.60 -2.80 -1.51", "Mo 1.65 -4.76 -0.01", "Mo 0.07 -1.88 -0.01", "S 1.63 -2.84 1.52", "S 1.64 -2.83 -1.54", "Mo -4.93 0.96 0.00", "S -3.22 0.02 1.51", "S -3.23 0.01 -1.51"], "top_of_the_path": ["Cu -0.04 -0.03 0.00", "Mo 3.29 -1.91 0.00", "Mo 1.95 1.13 0.00", "S 3.38 0.00 1.54", "S 3.38 0.00 -1.54", "Mo 5.02 0.94 0.00", "Mo -1.96 1.20 0.00", "Mo -3.34 3.90 0.00", "S -1.71 2.97 1.56", "S -1.71 2.97 -1.56", "Mo -0.01 3.81 0.00", "S 1.69 2.93 1.54", "S 1.69 2.93 -1.54", "Mo 3.33 3.88 0.00", "Mo -1.69 -4.83 0.00", "Mo -3.30 -1.91 0.00", "S -1.68 -2.94 1.53", "S -1.68 -2.94 -1.53", "Mo 1.71 -4.84 0.00", "Mo 0.06 -2.30 0.00", "S 1.71 -2.96 1.56", "S 1.71 -2.96 -1.56", "Mo -5.03 0.95 0.00", "S -3.39 0.01 1.53", "S -3.39 0.01 -1.53"]}, "run_times": ["relaxation with r²SCAN+rVV10 in our DFT code (3 atoms): 6 s on 8 vCPUs (AMD EPYC).", "starting structures, relaxed by the learned potential PET-MAD-S 1.6 (79 atoms): 63 s on 4 vCPUs (AMD EPYC).", "r²SCAN+rVV10 relaxations in our DFT code, with searches for lower electronic states, 17 runs (79 to 80 atoms): 174 to 722 s each on 16 vCPUs (AMD EPYC, Intel Xeon).", "a search for resting places and paths, by the learned potential PET-MAD-S 1.6 (80 atoms): 1,264 s on 8 vCPUs (AMD EPYC).", "r²SCAN+rVV10 climbing elastic band in our DFT code, with a search for lower electronic states at its top (80 atoms): 1,307 s on 16 vCPUs (AMD EPYC).", "single points in our DFT code, with searches for lower electronic states, by r²SCAN+rVV10, rev-vdW-DF2, RPBE, 4 runs (1 to 80 atoms): 31 to 1,008 s each on 16 vCPUs (AMD EPYC).", "HSE06+rVV10 single point in our DFT code, started from r²SCAN+rVV10's, with searches for lower electronic states, 4 runs (1 to 80 atoms): 22 to 59 s each on one H200.", "single points in our DFT code, with searches for lower electronic states, by r²SCAN+rVV10 (79 atoms): 754 s on 16 vCPUs (AMD EPYC).", "r²SCAN+rVV10 relaxation of the solid metal in our DFT code (1 atoms): 8 s on 8 vCPUs (AMD EPYC)."]}